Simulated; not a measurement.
{"formula": "Mg3Rh2Ga2", "space_group": "R-3m", "property": "electric field gradients and quadrupole couplings", "method": {"name": "r²SCAN", "program": "dft", "known_error": "In our tests on 74 crystals, 83 quadrupole couplings of various elements lay typically 10% from the measured ones, and within 25% four times in five, though small ones can be far off."}, "notes": ["The gradients are for atoms at rest. Vzz is the tensor's principal value of largest size. A coupling is the size of eQVzz/h, for the isotope's tabulated quadrupole moment Q (Stone, IAEA, INDC(NDS)-0833, 2021). A site's number counts its element's sites in the structure's order."], "caution": "Some of these results are doubtful; see the notes after them.", "values": {"sites": {"Mg1": {"Vzz_1e21_V_per_m2": 0.78, "asymmetry": 0.0, "isotope": "25Mg", "quadrupole_coupling_size_MHz": 3.74, "highest_NQR_line_MHz": 1.12}, "Mg2": {"Vzz_1e21_V_per_m2": -0.96, "asymmetry": 0.0, "isotope": "25Mg", "quadrupole_coupling_size_MHz": 4.6, "highest_NQR_line_MHz": 1.38}, "Rh": {"Vzz_1e21_V_per_m2": 2.23, "asymmetry": 0.0}, "Ga": {"Vzz_1e21_V_per_m2": 9.13, "asymmetry": 0.0, "Vzz_axis": "along c (towards a neighbouring Rh)", "isotope": "69Ga", "quadrupole_coupling_size_MHz": 37.8, "highest_NQR_line_MHz": 18.9}}}, "structure": {"cell": {"a": 4.362, "c": 20.792}, "sites": [["Mg", "3a", 0, 0, 0], ["Mg", "6c", 0, 0, 0.135], ["Rh", "6c", 0, 0, 0.2694], ["Ga", "6c", 0, 0, 0.4]], "relaxed_in": "r²SCAN", "starting_structure": "a guess, made by putting other elements into another crystal's structure, and relaxing or resizing it with learned potentials"}, "ground_state": {"method": "r²SCAN", "program": "dft", "energy_above_hull_meV_per_atom": 0, "magnetic_order": "none"}, "notes_on_the_results": {"notes": ["By Löwdin's projections, Ga's p orbital along the axis of Vzz holds 0.83 electrons, and the two across it 1.00 each on average. These counts move charge from anions to cations, so they compare only between sites with like neighbours, and to about 0.03 electron. In our tests an imbalance of under 0.2 electron followed the gradient poorly.", "At Mg1, Mg2 and Rh, a coarser mesh of k-points may change the gradient by up to a quarter, or by 0.04 × 10²¹ V/m² where it is small."]}, "run_times": {"this_property": ["r²SCAN single point with electric field gradients (7 atoms, 4,000 k-points): 13 s on 16 vCPUs (AMD EPYC).", "r²SCAN single point with electric field gradients (7 atoms, 1,728 k-points): 21 s on 4 vCPUs (AMD EPYC).", "r²SCAN single point (7 atoms, 864 k-points): 17 s on 4 vCPUs (AMD EPYC).", "Together these used 6.0 vCPU-minutes."]}}